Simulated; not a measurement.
{"formula": "Y2Ir4Ge3Si", "space_group": "P-4m2", "property": "Bader charges", "method": {"name": "r²SCAN, with Bader's analysis of the density", "program": "our DFT code", "known_error": "In our tests on over 100 crystals, our DFT code's and VASP's mean charges of an element differed by 0.01 e in the median, and by about 0.3 e at most, in perchlorates, where our DFT code's match a calculation with all the electrons."}, "notes": ["Sites are numbered by element in the order of the structure's list, and are given only where an element's atoms differ by 0.05 e or more.", "A Bader charge is not an oxidation state: in a salt it's usually smaller, and in an alloy it also counts how the atoms share the space.", "Our own script averages the atoms' charges, and gives any maximum of the density on a bond between two like atoms of a non-metal or metalloid to those atoms.", "Electrons between the atoms, as in an electride, count as an atom's unless the density has a maximum there.", "The values leave out spin–orbit coupling."], "values": {"mean_charges_e": {"Y": 1.83, "Ir": -1.39, "Ge": 0.31, "Si": 0.96}, "charges_of_unlike_sites_e": {"Ir1": -0.93, "Ir2": -0.93, "Ir3": -1.84, "Ge1": 0.37, "Ge2": 0.28}, "mean_basin_volumes_Å3": {"Y": 14.9, "Ir": 22.7, "Ge": 14.2, "Si": 11.5}}, "structure": {"cell": {"a": 4.175, "c": 10.013}, "sites": [["Y", "2g", 0, 0.5, 0.2549], ["Ir", "1a", 0, 0, 0], ["Ir", "1b", 0.5, 0.5, 0], ["Ir", "2g", 0, 0.5, 0.6253], ["Ge", "1c", 0.5, 0.5, 0.5], ["Ge", "2g", 0, 0.5, 0.8664], ["Si", "1d", 0, 0, 0.5]], "relaxed_in": "r²SCAN", "starting_structure": "a calculated one from the Alexandria database"}, "ground_state": {"method": "r²SCAN", "program": "our DFT code", "energy_above_hull_meV_per_atom": 29, "magnetic_order": "none"}, "run_times": {"this_property": ["Our DFT code, r²SCAN single point with Bader charges (10 atoms, 486 k-points): 46 s on 4 vCPUs (AMD EPYC)."]}}